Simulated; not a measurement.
{"formula": "FrRbI2", "space_group": "R-3m", "property": "refractive index and optical absorption", "method": {"name": "r²SCAN with spin–orbit coupling, by independent particles, with the shift that would give HSE06's gap without the coupling, and without excitons, local fields or phonons", "program": "dft", "known_error": "In our tests it missed 15 measured gaps of compounds of Tl, Pb or Bi by 0.4 eV on average, mostly too low, and eight refractive indices were 4% too high."}, "notes": ["Each transition is smeared by 0.1 eV, which limits how well an onset is placed.", "The onsets rest on HSE06's gap, which is too narrow in such halides, and leave out excitons, which lower a real edge and so take back part of that error. In our tests on five, that gap lay from 1.5 eV under the measured edge of absorption to 0.3 above it.", "The remaining notes are on the crystal's structure and ground state.", "Nearly all the compounds of Fr from which the hull is built are copies of like elements' compounds, so a missing competing phase is likelier than usual.", "The gap of a halide in r²SCAN+rVV10 is typically 25 to 35% too narrow, by our tests.", "With spin–orbit coupling a gap in r²SCAN+rVV10 is usually too narrow, so it needn't be nearer the real one than the gap without."], "values": {"refractive_index_at_long_wavelengths": 1.72, "electronic_permittivity": 2.95, "refractive_index_at_589_nm": 1.76, "refractive_index_at_589_nm_by_polarisation": {"across c": 1.75, "along c": 1.76}, "birefringence_at_long_wavelengths": 0.005, "birefringence_at_589_nm": 0.006, "abbe_number": 26, "onset_of_direct_absorption_at_1_per_μm_eV": 4.4, "onset_above_band_gap_eV": 0.03, "onset_of_direct_absorption_at_10_per_μm_eV": 5.24, "direct_absorption_at_589_nm_per_μm": 0, "efficiency_of_an_ideal_solar_cell_0.5_μm_thick_by_direct_absorption_percent": 0.0}, "structure": {"cell": {"a": 5.316, "c": 26.447}, "sites": [["Fr", "3a", 0, 0, 0], ["Rb", "3b", 0, 0, 0.5], ["I", "6c", 0, 0, 0.243]], "relaxed_in": "r²SCAN+rVV10", "starting_structure": "a guess, made by putting other elements into another crystal's structure, with its cell estimated from like compounds, by learned potentials and a fit to DFT's volumes"}, "ground_state": {"method": "r²SCAN+rVV10", "program": "dft", "energy_above_hull_meV_per_atom": 32, "magnetic_order": "none"}, "notes_on_the_results": {"notes": ["Every transition is moved up by 0.41 eV, which without the coupling would make the least direct gap 4.69 eV, as in HSE06. The coupling narrows r²SCAN's least direct gap by 0.32 eV, to 3.96 eV, which the shift makes 4.37 eV. It narrows r²SCAN's band gap by 0.32 eV, and the same change turns the 4.69 eV in HSE06 into 4.37 eV.", "The polarisations' onsets lie close together: their spread, from where one reaches 1 per μm to where all do, is 0.02 eV.", "Up to 11 eV, the mean ε₂, smoothed by 0.1 eV, has peaks of 3.9 at 6.8 eV and 4.2 at 8.2 eV.", "Without the coupling, by the same functional and shift, absorption would reach 1 per μm at 4.70 eV, which is 0.01 eV above its band gap of 4.69 eV; the index at 589 nm would be 1.75; the Abbe number would be 26.8; a film's efficiency would be 0.0%."]}, "run_times": {"this_property": ["r²SCAN single point, 2 runs (4 atoms): 7 s (49 k-points) and 11 s (196 k-points) on 4 vCPUs (Intel Xeon).", "r²SCAN single point with band energies, 2 runs (4 atoms, 49 k-points): 7 s (bands at 3 k-points) and 14 s (bands at 35 k-points) on 4 vCPUs (Intel Xeon).", "HSE06 single point with band energies (4 atoms, 36 k-points, bands at 2 k-points): 17 s on 16 vCPUs (Intel Xeon).", "r²SCAN+SOC single point with band energies (4 atoms, 49 k-points, with a search for the band edges over many further k-points): 39 s on 16 vCPUs (Intel Xeon).", "r²SCAN+SOC single point with independent-particle optics (4 atoms, 108 k-points, 6,912-point k-mesh for the optics, 72 empty bands): 33 min on 16 vCPUs (Intel Xeon).", "r²SCAN single point with independent-particle optics (4 atoms, 108 k-points, 6,912-point k-mesh for the optics, 36 empty bands): 2.5 min on 16 vCPUs (Intel Xeon).", "r²SCAN single point with independent-particle optics (4 atoms, 108 k-points, 36 empty bands, k·p interpolation between the k-points): 5.0 min on 4 vCPUs (Intel Xeon).", "Together these used 10 vCPU-hours."]}}